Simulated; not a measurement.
{"formula": "Au2AgSn", "space_group": "Pmmn", "property": "Mössbauer parameters", "of": {"nucleus": "197Au"}, "method": {"name": "r²SCAN", "program": "dft", "known_error": "Those of linear gold(I) were 11 to 38% too small, and those of square-planar gold(III) up to 1.9 mm/s off, most of all where the measured one is near zero."}, "notes": ["Spin–orbit coupling is left out, which can move the gradients at and beside Au and Sn. In our tests it moved some heavy elements' by next to nothing, and Bi's in Bi₂Se₃ by over half."], "structure": {"origin_choice": 2, "cell": {"a": 4.912, "b": 6.004, "c": 5.164}, "sites": [["Au", "4e", 0.25, 0.0006, 0.1892], ["Ag", "2a", 0.25, 0.25, 0.6993], ["Sn", "2b", 0.25, 0.75, 0.6871]], "relaxed_in": "r²SCAN", "starting_structure": "a calculated one from the Alexandria database"}, "values": {"sites": {"Au": {"isomer_shift_mm_per_s": null, "quadrupole_splitting_mm_per_s": -0.76, "Vzz_1e21_V_per_m2": -7.02, "asymmetry": 0.39, "Vzz_axis": "towards a neighbouring Au"}}}, "ground_state": {"method": "r²SCAN", "program": "dft", "energy_above_hull_meV_per_atom": 62, "magnetic_order": "none"}, "notes_on_the_results": {"notes": ["The parameters are for atoms at rest. Velocities are for the γ ray of 77.3 keV. The splitting has the sign of eQVzz, for the ground level's tabulated quadrupole moment Q of +547 mb (Stone, IAEA, INDC(NDS)-0833, 2021).", "At Au the isomer shift comes out as +1.36 mm/s.", "By Löwdin's projections in the DFT code, Au's d orbitals hold 9.73 electrons, and dxy + dx²−y² − (dxz + dyz)/2 − dz² is −0.01, with z along the axis of Vzz. These counts move charge from anions to cations, so they compare only between sites with like neighbours, and to about 0.03 electron. A positive imbalance makes Vzz more positive, but uneven p orbitals, which aren't counted, often outweigh it.", "The isomer shift is against a source in Pt, from the density at the nucleus by a straight line that is fitted to the measured shifts of 12 sites. It misses those by nearly a fifth of their range, so the shift isn't given as a value."]}, "run_times": {"this_property": ["r²SCAN single point with electric field gradients (8 atoms, 2,640 k-points): 2.4 min on 4 vCPUs (Intel Xeon).", "r²SCAN single point with electric field gradients on a coarser k-mesh as a check (8 atoms, 1,260 k-points): 34 s on 4 vCPUs (Intel Xeon).", "r²SCAN single point (8 atoms, 588 k-points): 25 s on 4 vCPUs (AMD EPYC).", "Together these used 13 vCPU-minutes."]}}